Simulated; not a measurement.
{"formula": "Y2Pt4Ga5", "space_group": "Fmmm", "property": "relaxed structure and formation energy", "method": {"name": "r²SCAN", "program": "our DFT code", "known_error": "On alloys and other crystals with few anions or none in our tests, it missed measured formation enthalpies by 0.05 eV per atom and volumes by 1.5% on average. Its competing phases and elements may have used any of our builds. Put on one zero, their energies agreed within 0.13 meV per atom in nine of ten, but about one magnetic run in fifty ended in another state."}, "notes": ["A learned potential took the relaxation's first steps, and DFT finished it. No distortion of lower symmetry was looked for, except any that an order of spins or orbitals brings, so the crystal may be unstable against one.", "The values with spin–orbit coupling rest on a further run, with no atom moved. All the others leave it out. In our tests on six compounds, our DFT code and VASP differed by 0.01 eV per atom on average in the coupling's effect on the formation energy.", "The hull is built from a list of measured and predicted phases of these elements, in the same method. Most of those were relaxed by a learned potential and then loosely by DFT, which in a few left the potential's cell as it was.", "In our tests the cohesive energies of 22 transition metals missed by 0.4 eV per atom on average, and a compound carries its elements' errors in proportion.", "The states at the Fermi level are averaged over about 0.1 eV.", "A label such as Ga1 counts that element's sites, in the structure's order.", "The formation energy is relative to hcp Y (ferromagnetic in r²SCAN, unlike the real metal; the moments lower that metal by about 40 meV per Y atom), fcc Pt and α-Ga.", "Our list of phases has no other structure of this formula, so none was compared."], "values": {"formation_energy_eV_per_atom": -0.921, "energy_above_hull_meV_per_atom": 73, "cohesive_energy_eV_per_atom": 5.03, "band_gap_eV": 0.0, "states_at_fermi_level_per_eV_per_atom": 0.25, "unenhanced_sommerfeld_coefficient_mJ_per_K2_per_mol_of_atoms": 0.58, "density_g_per_cm3": 10.85, "volume_Å3_per_atom": 18.18, "magnetic_order": "none", "formation_energy_with_spin_orbit_eV_per_atom": -0.899, "band_gap_with_spin_orbit_eV": 0.0, "states_at_fermi_level_with_spin_orbit_per_eV_per_atom": 0.26, "dimensions_of_bonding": 3, "is_polar": false, "nearest_neighbours_Å": {"Pt–Ga": 2.5, "Ga–Ga": 2.65, "Y–Pt": 3.05}, "neighbours": {"Y": "6 Pt (4 at 3.05 and 2 at 3.13 Å) and 10 Ga (4 at 3.32, 4 at 3.37 and 2 at 3.39 Å)", "Pt": "5 Ga (2 at 2.50, 1 at 2.58 and 2 at 2.66 Å), 1 Pt at 2.89 Å and 3 Y (2 at 3.05 and 1 at 3.13 Å)", "Ga1": "4 Pt at 2.58 Å, 4 Ga at 2.65 Å and 4 Y at 3.39 Å [icosahedron]", "Ga2": "4 Ga (2 at 2.65 and 2 at 2.68 Å), 4 Pt at 2.66 Å and 4 Y at 3.37 Å [icosahedron]", "Ga3": "4 Pt at 2.50 Å, 2 Ga at 2.68 Å and 4 Y at 3.32 Å"}, "lowest_mixture_of_other_formulas": [{"formula": "Y4Pt7Ga6", "space_group": "Im-3m", "share_of_atoms": 0.58, "formation_energy_eV_per_atom": -1.127, "structure_is_from": "our own calculations"}, {"formula": "YPt2Ga4", "space_group": "Pnma", "share_of_atoms": 0.318, "formation_energy_eV_per_atom": -0.869, "structure_is_from": "Alexandria"}, {"formula": "PtGa2", "space_group": "Fm-3m", "share_of_atoms": 0.102, "formation_energy_eV_per_atom": -0.63, "structure_is_from": "the Materials Project"}], "energy_above_that_mixture_meV_per_atom": 73}, "structure": {"cell": {"a": 5.367, "b": 9.152, "c": 16.286}, "sites": [["Y", "8i", 0, 0, 0.3727], ["Pt", "16m", 0, 0.158, 0.1309], ["Ga", "4a", 0, 0, 0], ["Ga", "8e", 0.25, 0.25, 0], ["Ga", "8f", 0.25, 0.25, 0.25]], "relaxed_in": "r²SCAN", "before_relaxation": {"source": "a guess, made by putting other elements into a known structure and scaling its cell", "space_group": "Fmmm", "cell": {"a": 5.408, "b": 9.248, "c": 16.238}, "sites": [["Y", "8i", 0, 0, 0.3747], ["Pt", "16m", 0, 0.1616, 0.1297], ["Ga", "4a", 0, 0, 0], ["Ga", "8e", 0.25, 0.25, 0], ["Ga", "8f", 0.25, 0.25, 0.25]]}}, "notes_on_the_results": {"notes": ["No lower state came from starting with parallel spins."]}, "run_times": {"relaxation_and_ground_state": ["The learned potential PET-MAD, first guess at the structure, which DFT may not use (11 atoms): 15 s on 4 vCPUs (AMD EPYC).", "Our DFT code, r²SCAN single point, 5 runs (11 atoms): from 10 s (189 k-points, light settings) to 26 s (448 k-points) on 4 vCPUs, summing to 90 s.", "Our DFT code, r²SCAN relaxation, 2 runs (11 atoms): 15 s (192 k-points, 6 steps) and 17 s (448 k-points, 4 steps) on 16 vCPUs (AMD EPYC).", "Our DFT code, r²SCAN single point with band energies (11 atoms, 240 k-points, bands at 200 k-points): 15 s on 16 vCPUs (AMD EPYC).", "Our DFT code, r²SCAN single point with density of states (11 atoms, 96 k-points, 768-point k-mesh for the density of states): 12 s on 16 vCPUs (AMD EPYC).", "Our DFT code, r²SCAN+SOC single point with density of states (11 atoms, 96 k-points, 768-point k-mesh for the density of states): 37 s on 16 vCPUs (AMD EPYC).", "Together these used 33 vCPU-minutes."]}}